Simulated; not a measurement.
{"formula": "RbPO2F2", "space_group": "Pnma", "property": "lattice thermal conductivity", "of": {"temperature_K": 600}, "method": {"name": "the phonons' Boltzmann equation with three-phonon, four-phonon and isotope scattering, and wave-like tunnelling between branches, on forces from r²SCAN", "program": "The DFT code, phono3py 4.13 and FourPhonon 1.3, with our own scripts for the force constants", "known_error": "In our tests near 300 K, some in PBEsol, crystals that were too anharmonic for this method or had imaginary modes came out at 0.3 to 4 times the measured value."}, "notes": ["An element's sites are numbered in the order in which the structure lists them.", "Wavevectors q are in the reciprocal axes of the conventional cell.", "The remaining notes are on the crystal's structure and ground state.", "The gap in r²SCAN is typically 20 to 30% too narrow, by our tests."], "caution": "Some of these results are doubtful; see the notes after them.", "structure": {"cell": {"a": 7.932, "b": 6.562, "c": 7.727}, "sites": [["Rb", "4c", 0.1347, 0.25, 0.1415], ["P", "4c", 0.117, 0.25, 0.6836], ["O", "8d", 0.1165, 0.0529, 0.7757], ["F", "4c", 0.2677, 0.25, 0.5506], ["F", "4c", 0.4712, 0.25, 0.955]], "relaxed_in": "r²SCAN", "starting_structure": "a measured one from the Crystallography Open Database"}, "values": {"conductivity_W_per_m_K": null}, "ground_state": {"method": "r²SCAN", "program": "dft", "energy_above_hull_meV_per_atom": 0, "magnetic_order": "none"}, "notes_on_the_results": {"notes": ["The conductivity isn't settled, since at 600 K the calculated widths of its phonons are on average 69.2% of their frequencies, counting none as over 100%, and we trust this perturbation theory only up to 8%. Without four-phonon scattering, whose calculated rates are unsure once they are so high, the mean width would be 13.7%. The fitted force constants give no imaginary phonon.", "The solution itself came to 2.14 W/(m K), as a mean over directions. That and the figures below may be far off, and count as no values. In our tests, crystals that were too anharmonic mostly came out at 0.4 to 0.9 times their measured conductivities, but CuI at 4 times. The force constants were fitted to the forces in 58 randomly displaced supercells, with Born charges found by perturbation theory with r²SCAN.", "By direction, the solution came to 1.50 W/(m K) along a, 2.94 along b and 2.00 along c.", "The heat capacity is 2.20 MJ/(m³ K). In displacements as large as classical thermal motion's, the cubic forces are 23% of the harmonic ones. The strongest bonds set that figure, which says little of a loosely held atom. Over all the modes, most of which carry little heat, the phonons' widths are on average 69.2% of their frequencies, and would be 13.7% without four-phonon scattering. Four-phonon collisions make 87% of the scattering of those that carry the heat.", "Half of the heat is carried by phonons below 104 cm⁻¹, and nine tenths below 507, in a spectrum that reaches 1364 and whose widest gap runs from 513 to 798. Half is carried by free paths of over 0.07 nm, in modes that hold 4.2% of the heat capacity. Half is carried by phonons that are faster than 1.00 km/s, and half by those that live longer than 0.14 ps. These medians follow whichever modes still carry the heat, so more scattering can raise them.", "By frequency, in steps of 100 cm⁻¹ from zero, the shares of the heat are 50, 6, 0, 9, 18, 8, 0, 0 and 5%, with 4% above 900. By branch, counted from the lowest at each wavevector, the first 6 carry 10, 22, 4, 1, 1 and 2%, and the other 66 together 60%.", "These are the 8 modes with the largest shares of the heat on this mesh of 245 wavevectors, each with its number of equivalent wavevectors, its frequency, speed and lifetime, and their joint share: branch 2 at q = (0, 0, 1/7), ×2, 11 cm⁻¹, 1.8 km/s, 1.8 ps, 9.2%; branch 2 at q = (1/5, 0, 0), ×2, 17 cm⁻¹, 2.0 km/s, 0.78 ps, 7.2%; branch 1 at q = (0, 1/7, 0), ×2, 13 cm⁻¹, 1.9 km/s, 0.75 ps, 5.3%; branch 1 at q = (1/5, 1/7, 0), ×4, 16 cm⁻¹, 1.4 km/s, 0.43 ps, 3.1%; branch 2 at q = (0, 1/7, 0), ×2, 16 cm⁻¹, 2.1 km/s, 0.15 ps, 1.4%; branch 2 at q = (1/5, 0, 1/7), ×4, 20 cm⁻¹, 1.9 km/s, 0.11 ps, 1.4%; branch 2 at q = (0, 0, 2/7), ×2, 22 cm⁻¹, 1.8 km/s, 0.30 ps, 1.3%; branch 3 at q = (1/5, 0, 0), ×2, 22 cm⁻¹, 2.5 km/s, 0.07 ps, 1.1%. The modes nearest Γ also stand for the longer waves that the mesh misses, so their shares, and those of the lowest frequencies, depend on the mesh. The four-phonon rates are sampled at random, so the lifetime and share of a mode that is scattered mostly that way can be far off.", "It would be 17% higher without four-phonon scattering, the same with one isotope of each element, and the same by relaxation times. Tunnelling between modes gives 100% of it, or 2.1 W/(m K), which is left out of the shares of the heat above. In grains of 100 nm, whose walls scatter every phonon, it is 2.14 W/(m K), or 100% as much. That includes 2.1 W/(m K) of tunnelling, which was calculated again with the walls' scattering added to the modes' widths. Of the heat in those grains, tunnelling aside, half is carried below 111 cm⁻¹ and nine tenths below 508, and the lowest three branches carry 36%. With tunnelling, the conductivity within such a grain is 1.50 W/(m K) along a, 2.94 along b and 2.00 along c. Tunnelling isn't calculated again for the mean values without four-phonon scattering and with one isotope of each element, but is held at 2.1 W/(m K).", "By the fitted force constants, the lowest optical mode at Γ is 30 cm⁻¹, with 88% of its kinetic energy on F (48% on F2 and 40% on F1); and the lowest mode of the waves that double the cell, at q = (0, 1/2, 0), is 10 cm⁻¹, with 69% of its kinetic energy on F (38% on F2 and 31% on F1), 15% on Rb and 13% on O. Under 40 cm⁻¹ the fit can be off by tens of cm⁻¹, and can hide a weak instability. A mode can be low because its atoms are heavy, so these shares needn't show which atom is held most loosely.", "At 600 K its phonons are strongly damped. Heat then also shifts their frequencies, which is left out, and can change the value by a third or more. The widths and the four-phonon share may be too high, and the conductivity too low, since the crystal has stiff bonds, with phonons up to 1364 cm⁻¹, and where such bonds swing, as in a molecular ion, this method can overstate four-phonon scattering.", "In its harmonic spectrum, by frozen waves, a mode at Γ or on the zone's boundary is too soft, beside the calculation's noise, to be sure of its frequency or that it's real."]}, "run_times": {"this_property": ["Drawing of randomly displaced supercells: 3 s on 4 vCPUs (AMD EPYC).", "r²SCAN single point, 62 runs: from 6 s (72 atoms, 4 k-points) to 33 s (120 atoms, 2×2×2 k-mesh) on 16 vCPUs (AMD EPYC), summing to 14 min.", "r²SCAN DFPT permittivity and Born charges with their ground state (24 atoms, 24 k-points, further k-points of its own for the field's response): 18 s on 16 vCPUs (AMD EPYC).", "phono3py and FourPhonon, phonon Boltzmann transport with three-phonon scattering and randomly sampled four-phonon processes, after a fit of force constants to given forces (24 atoms, 245 three-phonon q-points): 9.0 min on 16 vCPUs (Intel Xeon).", "Together these used 6.2 vCPU-hours."]}}